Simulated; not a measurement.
{"formula": "LiMgPb2", "space_group": "P4/mmm", "property": "plasma frequency and Fermi velocity", "method": {"name": "r²SCAN", "program": "The DFT code and BoltzTraP2 26.3.1", "known_error": "In our tests on 28 metals, its plasma frequencies missed the measured ones by 13% in the median and were mostly too high, most of all in the magnets Fe and FeSn, at 1.7 and 2.6 times the measured."}, "notes": ["BoltzTraP2 interpolated the bands from 900 irreducible k-points. The sums over the Fermi surface are at 300 K, without spin–orbit coupling. The plasma frequency is Drude's, unscreened. All electrons are taken to have one mean free path λ, which isn't calculated. Correlations that make electrons heavier are left out."], "structure": {"cell": {"a": 3.625, "c": 7.336}, "sites": [["Li", "1a", 0, 0, 0], ["Mg", "1b", 0, 0, 0.5], ["Pb", "2h", 0.5, 0.5, 0.2435]], "relaxed_in": "r²SCAN", "starting_structure": "a calculated one from the Alexandria database"}, "values": {"plasma_frequency_eV": 8.66, "rms_fermi_velocity_1e5_m_per_s": 14.6, "resistivity_times_mean_free_path_1e-16_ohm_m2": 9.83, "lowest_plasma_frequency_eV": 8.62, "highest_plasma_frequency_eV": 8.74, "resistivity_times_mean_free_path_along_best_axis_1e-16_ohm_m2": 9.83, "resistivity_times_mean_free_path_along_worst_axis_1e-16_ohm_m2": 9.83}, "ground_state": {"method": "r²SCAN", "program": "dft", "energy_above_hull_meV_per_atom": 16, "magnetic_order": "none"}, "notes_on_the_results": {"notes": ["The plasma frequency is 8.62 eV in the ab plane and 8.74 along c, with a root mean square of 8.66. On their own k-mesh, these sums have 0.32 states per eV and atom at the Fermi level.", "The remaining notes are on the crystal's structure and ground state.", "The crystal's relaxation began in space group Pmmm with 4 atoms in the primitive cell, and ended within 0.03 Å of the higher symmetry of space group P4/mmm."]}, "run_times": {"this_property": ["r²SCAN single point with band energies, 4 runs (4 atoms, 448 k-points): from 13 s (bands at 150 k-points) to 17 s (bands at 320 k-points) on 4 vCPUs (Intel Xeon), summing to 61 s.", "r²SCAN single point with band energies (4 atoms, 448 k-points, bands at 900 k-points): 12 s on 16 vCPUs (Intel Xeon).", "BoltzTraP2, band interpolation and Boltzmann transport, 3 runs (4 atoms, 5 bands): from 10 s (343 irreducible k-points) to 20 s (900 irreducible k-points) on 4 vCPUs (Intel Xeon), summing to 43 s.", "Together these used 10 vCPU-minutes."]}}